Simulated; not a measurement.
{"formula": "AgZn2", "space_group": "Cm", "property": "Bader charges", "method": {"name": "r²SCAN, with Bader's analysis of the density", "program": "our DFT code", "known_error": "In our tests on over 100 crystals, our DFT code's and VASP's mean charges of an element differed by 0.01 e in the median, and by about 0.3 e at most, in perchlorates, where our DFT code's match a calculation with all the electrons."}, "notes": ["Sites are numbered by element in the order of the structure's list, and are given only where an element's atoms differ by 0.05 e or more.", "A Bader charge is not an oxidation state: in a salt it's usually smaller, and in an alloy it also counts how the atoms share the space.", "Our own script averages the atoms' charges, and gives any maximum of the density on a bond between two like atoms of a non-metal or metalloid to those atoms.", "Electrons between the atoms, as in an electride, count as an atom's unless the density has a maximum there."], "structure": {"cell": {"a": 10.062, "b": 2.837, "c": 6.548, "beta": 103.27}, "sites": [["Ag", "2a", 0, 0, 0], ["Ag", "2a", 0.3248, 0, 0.6502], ["Zn", "2a", 0.0507, 0, 0.6007], ["Zn", "2a", 0.3817, 0, 0.2683], ["Zn", "2a", 0.6615, 0, 0.3261], ["Zn", "2a", 0.7199, 0, 0.9388]], "relaxed_in": "r²SCAN", "starting_structure": "a calculated one from the Alexandria database"}, "values": {"mean_charges_e": {"Ag": -0.26, "Zn": 0.13}, "charges_of_unlike_sites_e": {"Zn1": 0.14, "Zn2": 0.1, "Zn3": 0.12, "Zn4": 0.16}, "mean_basin_volumes_Å3": {"Ag": 17.3, "Zn": 14.1}}, "ground_state": {"method": "r²SCAN", "program": "our DFT code", "energy_above_hull_meV_per_atom": 18, "magnetic_order": "none"}, "notes_on_the_results": {"notes": ["The remaining notes are on the crystal's structure and ground state.", "The crystal lies 18 meV per atom above another structure of this formula, one built by analogy with a form of AgBe₂, in space group Fd-3m."]}, "run_times": {"this_property": ["Our DFT code, r²SCAN single point with Bader charges (6 atoms, 960 k-points): 48 s on 4 vCPUs (AMD EPYC)."]}}